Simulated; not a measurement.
{"formula": "Sc2RuIrGa4", "space_group": "Amm2", "property": "relaxed structure and formation energy", "method": {"name": "r²SCAN", "program": "dft", "known_error": "On alloys and other crystals with few anions or none in our tests, it missed measured formation enthalpies by 0.05 eV per atom and volumes by 1.5% on average. Its competing phases and elements may have used any of our builds. Put on one zero, their energies agreed within 0.13 meV per atom in nine of ten, but about one magnetic run in fifty ended in another state."}, "notes": ["A learned potential took the relaxation's first steps, and DFT finished it. No distortion of lower symmetry was looked for, except any that an order of spins or orbitals brings, so the crystal may be unstable against one.", "The values with spin–orbit coupling rest on a further run, with no atom moved. All the others leave it out.", "The hull is built from a list of measured and predicted phases of these elements, in the same method. Most of those were relaxed by a learned potential and then loosely by DFT, which in a few left the potential's cell as it was.", "In our tests the cohesive energies of 22 transition metals missed by 0.4 eV per atom on average, and a compound carries its elements' errors in proportion.", "The states at the Fermi level are averaged over about 0.1 eV.", "A label such as Sc1 counts that element's sites, in the structure's order.", "The formation energy is relative to hcp Sc (ferromagnetic in r²SCAN, unlike the real metal; the moments lower that metal by about 40 meV per Sc atom), hcp Ru, fcc Ir and α-Ga.", "Our list of phases has no other structure of this formula, so none was compared."], "values": {"formation_energy_eV_per_atom": -0.672, "energy_above_hull_meV_per_atom": 75, "cohesive_energy_eV_per_atom": 4.78, "band_gap_eV": 0.0, "states_at_fermi_level_per_eV_per_atom": 0.6, "unenhanced_sommerfeld_coefficient_mJ_per_K2_per_mol_of_atoms": 1.43, "density_g_per_cm3": 8.26, "volume_Å3_per_atom": 16.65, "magnetic_order": "none", "formation_energy_with_spin_orbit_eV_per_atom": -0.67, "band_gap_with_spin_orbit_eV": 0.0, "states_at_fermi_level_with_spin_orbit_per_eV_per_atom": 0.6, "dimensions_of_bonding": 3, "is_polar": true, "nearest_neighbours_Å": {"Ru–Ga": 2.53, "Ir–Ga": 2.54, "Sc–Ru": 2.72, "Sc–Ir": 2.77}, "neighbours": {"Sc1": "3 Ru (1 at 2.72 and 2 at 2.98 Å), 10 Ga (4 at 2.93, 2 at 3.08 and 4 at 3.21 Å), 2 Ir at 3.48 Å and 2 Sc at 3.63 Å", "Sc2": "3 Ir (1 at 2.77 and 2 at 2.95 Å), 10 Ga (4 at 2.92, 2 at 3.04 and 4 at 3.24 Å), 2 Ru at 3.47 Å and 2 Sc at 3.63 Å", "Ru": "6 Ga (2 at 2.53 and 4 at 2.56 Å) and 3 Sc (1 at 2.72 and 2 at 2.98 Å)", "Ir": "6 Ga (2 at 2.54 and 4 at 2.56 Å) and 3 Sc (1 at 2.77 and 2 at 2.95 Å)", "Ga1": "1 Ir at 2.54 Å, 2 Ru at 2.56 Å, 2 Ga at 2.59 and 2.65 Å and 5 Sc (2 at 2.92, 1 at 3.08 and 2 at 3.21 Å) [2 more Ga at 3.17 Å]", "Ga2": "1 Ru at 2.53 Å, 2 Ir at 2.56 Å, 2 Ga at 2.61 and 2.65 Å and 5 Sc (2 at 2.93, 1 at 3.04 and 2 at 3.24 Å) [2 more Ga at 3.17 Å]"}, "shortest_distances_of_other_pairs_Å": {"Ru–Ir": 4.0}, "lowest_mixture_of_other_formulas": [{"formula": "Sc6Ir5Ga7", "space_group": "P6_3/mcm", "share_of_atoms": 0.417, "formation_energy_eV_per_atom": -0.943, "structure_is_from": "OQMD"}, {"formula": "RuGa2", "space_group": "Fddd", "share_of_atoms": 0.25, "formation_energy_eV_per_atom": -0.439, "structure_is_from": "the Materials Project"}, {"formula": "Sc2RuGa3", "space_group": "P6_3/mmc", "share_of_atoms": 0.25, "formation_energy_eV_per_atom": -0.709, "structure_is_by_analogy": true}, {"formula": "Sc3IrGa5", "space_group": "P-62m", "share_of_atoms": 0.083, "formation_energy_eV_per_atom": -0.812, "structure_is_by_analogy": true}], "energy_above_that_mixture_meV_per_atom": 75}, "structure": {"cell": {"a": 6.543, "b": 4.205, "c": 9.681}, "sites": [["Sc", "2a", 0, 0, 0], ["Sc", "2b", 0.5, 0, 0.1627], ["Ru", "2a", 0, 0, 0.2812], ["Ir", "2b", 0.5, 0, 0.8765], ["Ga", "4c", 0.198, 0, 0.7111], ["Ga", "4c", 0.3005, 0, 0.4459]], "relaxed_in": "r²SCAN", "before_relaxation": {"source": "a calculated one from the Open Quantum Materials Database", "space_group": "Amm2", "cell": {"a": 6.648, "b": 4.208, "c": 9.709}, "sites": [["Sc", "2a", 0, 0, 0], ["Sc", "2b", 0.5, 0, 0.1611], ["Ru", "2a", 0, 0, 0.2826], ["Ir", "2b", 0.5, 0, 0.8745], ["Ga", "4c", 0.1981, 0, 0.7113], ["Ga", "4c", 0.2995, 0, 0.4463]]}}, "notes_on_the_results": {"notes": ["No lower state came from starting with parallel or opposed spins."]}, "run_times": {"relaxation_and_ground_state": ["The learned potential PET-MAD, first guess at the structure, which DFT may not use (8 atoms): 27 s on 4 vCPUs (Intel Xeon).", "r²SCAN single point, 9 runs (8 atoms): from 8 s (72 k-points, spin-polarised) to 35 s (750 k-points) on 4 vCPUs (AMD EPYC), summing to 2.9 min.", "r²SCAN single point, 4 runs (16 atoms, spin-polarised, light settings): from 10 s (120 k-points) to 40 s (144 k-points) on 16 vCPUs, summing to 86 s.", "r²SCAN relaxation (8 atoms, 288 k-points, 6 steps): 20 s on 16 vCPUs (Intel Xeon).", "r²SCAN single point with band energies (8 atoms, 320 k-points, bands at 286 k-points): 9 s on 16 vCPUs (AMD EPYC).", "r²SCAN single point with density of states (8 atoms, 162 k-points, 1,296-point k-mesh for the density of states): 12 s on 16 vCPUs (AMD EPYC).", "r²SCAN+SOC single point with density of states (8 atoms, 162 k-points, 1,296-point k-mesh for the density of states): 34 s on 16 vCPUs (AMD EPYC).", "Together these used 56 vCPU-minutes."]}}